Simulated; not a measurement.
{"material": "CuZn(110) on SnO₂-ended BaSnO₃(001) (cubic perovskite structure)", "family": "metal films on oxides and halides", "design": {"metal": "CuZn(110)", "substrate": "BaSnO3(001):SnO2"}, "interface": "CuZn(110) on SnO₂-ended BaSnO₃(001) (cubic perovskite structure)", "metal_structure": "caesium chloride", "model": "A clean film on a clean face, at 0 K. It is strained to a common cell with at least six of its atoms to a layer, and never to a smaller one or a multiple of that, even where the two lattices match, so it usually meets the face at many different sites. The work of adhesion is the work to part them, or twice the metal's surface energy if that is less. The contact angle follows from it by the Young–Dupré equation.", "method": "r²SCAN+rVV10 with PAW at 450 eV, in the DFT code. The learned potential PET-MAD searched for the face's reconstruction and the film's placing, and DFT relaxed the lowest that it found, with the ceramic's lower half held and the film's outer layers rigid. There is no dipole correction. Each material's crystal and surface energy, and an insulator's band edges, were calculated once beforehand, and aren't among this design's timed runs.", "check_against_measurements": {"summary": "The work of adhesion was compared with published wetting, mostly read at second hand (Harding 1970, Ogino 1973, Li 1992, Gladkikh 2015, and others). Nearly all is of liquid drops, whose works were divided by 0.78, the median ratio of the liquids' measured tensions to the calculated surface energies. On 46 pairs, changes were 0.73 J/m² off, against 0.84 for predicting none, but changes of substrate alone were no better than predicting none, and Fe, Co and Ni on silica came out about 1 J/m² too low. So the least change is supported only for a change of metal. A single contact angle, fitted to all pairs, does better, at 0.60. Pairs that reacted in the laboratory were left out, though some are allowed here, such as Ti on MgO. The angle was not scored, and the height and the barrier are unchecked. Three pairs that were found later, on Y₂O₃ and BaTiO₃, were missed by 0.4 to 0.6 J/m², and leave those figures nearly as they are. Only 16 of the listed crystals were compared, so the rest are unchecked, as are films of Sb, Bi and compounds.", "properties": {"work of adhesion": {"bar": "missed, with an error in a change of 0.73 J/m² where at most 0.45 was allowed, and 73% of signs right where 80% were needed", "least_change_taken_as_resolved": "0.8 J/m²"}}, "failed": {"a work of adhesion's change between two substrates": "an error in a change of 0.68 J/m², against a bar of 0.45 and 0.60 for predicting no change"}}, "known_limit": "The work to part is the strained film's, while the metal's surface energy is the unstrained one. The contact angle, the cap on the work of adhesion and any interface energy therefore mix the two, and may be biased where the strain changes the film's area by over 5%, as it does in this cell. The size of that bias wasn't calculated.", "warnings": ["A barrier below about 1 eV may be no barrier at all, since r²SCAN's Fermi level stops near its own conduction edge, which lies up to 0.8 eV below HSE06's.", "The film is perfectly ordered, and none of its elements is let gather at a face. Its contact angle is only formal."], "work_of_adhesion_J_per_m2": 1.52, "work_to_part_J_per_m2": 1.52, "work_to_part_before_sides_relax_J_per_m2": 2.17, "work_to_part_by_PET_MAD_J_per_m2": 1.22, "given_back_as_sides_relax_J_per_m2": {"film": 0.25, "ceramic": 0.39}, "contact_angle_degrees": 93, "metal_surface_energy_J_per_m2": 1.61, "ceramic_surface_energy_mean_of_both_faces_J_per_m2": 1.4, "first_layer_above_highest_ceramic_atom_angstrom": 2.0, "first_layer_to_nearest_ceramic_atom": {"Cu–Ba": {"least_angstrom": 4.79, "mean_angstrom": 5.11, "film_atoms": 6, "film_atoms_near_the_least": 3, "near_means_within_angstrom": 0.35}, "Cu–O": {"least_angstrom": 2.35, "mean_angstrom": 3.0, "film_atoms": 6, "film_atoms_near_the_least": 1, "near_means_within_angstrom": 0.35}, "Cu–Sn": {"least_angstrom": 2.67, "mean_angstrom": 3.08, "film_atoms": 6, "film_atoms_near_the_least": 3, "near_means_within_angstrom": 0.35}, "Zn–Ba": {"least_angstrom": 3.64, "mean_angstrom": 4.48, "film_atoms": 6, "film_atoms_near_the_least": 1, "near_means_within_angstrom": 0.35}, "Zn–O": {"least_angstrom": 2.0, "mean_angstrom": 2.25, "film_atoms": 6, "film_atoms_near_the_least": 5, "near_means_within_angstrom": 0.35}, "Zn–Sn": {"least_angstrom": 2.73, "mean_angstrom": 2.86, "film_atoms": 6, "film_atoms_near_the_least": 6, "near_means_within_angstrom": 0.35}}, "in_the_top_angstrom_of_a_cell_of_the_bare_face": "2 O and 1 Sn", "area_angstrom2": 67.8, "film_principal_strains": [0.002, -0.0553], "angle_as_laid_between_film_shortest_in_plane_bond_and_face_shortest_repeat_degrees": 8.1, "k_mesh": [4, 2, 1], "electron_barrier_with_HSE06_edges_eV": 0.0, "ceramic_HSE06_gap_on_its_mesh_eV": 2.64, "barrier_range_over_the_middle_atoms_eV": 0.72, "barrier_definition": "The bulk's HSE06 conduction edge, lined up on the electrostatic potential at the slab's middle atoms, less the slab's r²SCAN+rVV10 Fermi level. The range is the span of those atoms' line-ups. That span is between single sites of a thin, relaxed slab, and isn't the mean's error. In 173 test designs the innermost atoms alone moved the mean by at most about 0.25 eV.", "bulk_HSE06_and_r2SCAN_edges_seconds_on_16_CPUs": 5, "crystals": ["CuZn is indexed in Pm-3m, with a = 2.906 Å, as DFT relaxed it. It started from the Crystallography Open Database's entry 9008814, which PET-MAD relaxed first."], "structure_relaxed_by_PET_MAD": {"cell_angstrom": [[4.118, 4.118, 0.0], [-8.237, 8.237, 0.0], [0.0, 0.0, 26.002]], "elements": ["Ba", "Ba", "Ba", "Ba", "O", "O", "O", "O", "Sn", "Sn", "Sn", "Sn", "O", "O", "O", "O", "O", "O", "O", "O", "Ba", "Ba", "Ba", "Ba", "O", "O", "O", "O", "Sn", "Sn", "Sn", "Sn", "O", "O", "O", "O", "O", "O", "O", "O", "Zn", "Zn", "Zn", "Zn", "Zn", "Zn", "Cu", "Cu", "Cu", "Cu", "Cu", "Cu", "Zn", "Zn", "Zn", "Zn", "Zn", "Zn", "Cu", "Cu", "Cu", "Cu", "Cu", "Cu", "Zn", "Zn", "Zn", "Zn", "Zn", "Zn", "Cu", "Cu", "Cu", "Cu", "Cu", "Cu", "Zn", "Zn", "Zn", "Zn", "Zn", "Zn", "Cu", "Cu", "Cu", "Cu", "Cu", "Cu"], "positions_angstrom": [[0.0, 8.236, 5.596], [-4.118, 8.236, 5.596], [-4.118, 12.355, 5.596], [0.0, 4.118, 5.596], [-2.059, 6.178, 5.5], [-6.177, 6.178, 5.5], [2.059, 2.06, 5.5], [-2.059, 2.06, 5.5], [-2.059, 6.177, 7.538], [-2.059, 10.296, 7.538], [2.059, 2.059, 7.538], [2.059, 6.177, 7.538], [-4.118, 6.177, 7.538], [-4.118, 10.296, 7.538], [-0.0, 2.059, 7.538], [-0.0, 6.177, 7.538], [-2.059, 4.118, 7.538], [-2.059, 8.237, 7.538], [-6.178, 8.237, 7.538], [2.059, 4.118, 7.538], [-4.126, 4.116, 9.604], [-4.118, 8.252, 9.678], [0.044, -0.0, 9.586], [-0.002, 4.091, 9.49], [-2.208, 6.121, 9.664], [-2.03, 10.329, 9.715], [2.044, 1.92, 9.633], [2.13, 6.363, 9.616], [-1.989, 6.151, 11.709], [-6.154, 6.226, 11.78], [2.012, 2.175, 11.677], [-2.156, 1.944, 11.646], [-4.052, 6.317, 11.899], [-4.119, 10.387, 11.789], [-0.08, 2.348, 11.774], [-0.026, 6.025, 11.31], [-2.168, 4.031, 12.174], [-1.85, 8.253, 11.77], [-6.235, 8.341, 11.866], [2.132, 4.125, 11.223], [-7.007, 13.626, 14.236], [-4.309, 10.956, 13.77], [-9.703, 16.348, 13.78], [-4.556, 16.035, 13.23], [-2.199, 12.748, 13.918], [-7.894, 18.54, 13.945], [-7.116, 16.089, 14.261], [-4.614, 13.462, 14.435], [-2.039, 10.381, 14.471], [-9.554, 14.01, 14.394], [-6.653, 11.047, 14.384], [-3.888, 8.574, 14.587], [-8.353, 14.85, 16.377], [-5.814, 12.273, 16.396], [-2.877, 9.504, 16.556], [-6.415, 17.073, 16.46], [-3.556, 14.242, 16.489], [-0.916, 11.477, 16.407], [-5.95, 14.694, 16.3], [-3.392, 11.849, 16.021], [-8.771, 17.239, 15.949], [-8.29, 12.355, 15.834], [-5.277, 9.852, 16.211], [-10.79, 15.357, 16.178], [-7.052, 13.594, 18.447], [-4.306, 10.848, 18.447], [-9.797, 16.339, 18.447], [-4.993, 15.653, 18.447], [-2.247, 12.907, 18.447], [-7.738, 18.398, 18.447], [-7.395, 15.996, 18.447], [-4.649, 13.25, 18.447], [-1.904, 10.505, 18.447], [-9.454, 13.937, 18.447], [-6.708, 11.191, 18.447], [-3.963, 8.446, 18.447], [-8.424, 14.966, 20.502], [-5.679, 12.221, 20.502], [-2.933, 9.475, 20.502], [-6.365, 17.025, 20.502], [-3.62, 14.28, 20.502], [-0.874, 11.534, 20.502], [-6.022, 14.623, 20.502], [-3.277, 11.878, 20.502], [-8.768, 17.369, 20.502], [-8.081, 12.564, 20.502], [-5.336, 9.818, 20.502], [-10.827, 15.31, 20.502]]}, "structure_relaxed_by_DFT": {"cell_angstrom": [[4.118, 4.118, 0.0], [-8.237, 8.237, 0.0], [0.0, 0.0, 26.002]], "elements": ["Ba", "Ba", "Ba", "Ba", "O", "O", "O", "O", "Sn", "Sn", "Sn", "Sn", "O", "O", "O", "O", "O", "O", "O", "O", "Ba", "Ba", "Ba", "Ba", "O", "O", "O", "O", "Sn", "Sn", "Sn", "Sn", "O", "O", "O", "O", "O", "O", "O", "O", "Zn", "Zn", "Zn", "Zn", "Zn", "Zn", "Cu", "Cu", "Cu", "Cu", "Cu", "Cu", "Zn", "Zn", "Zn", "Zn", "Zn", "Zn", "Cu", "Cu", "Cu", "Cu", "Cu", "Cu", "Zn", "Zn", "Zn", "Zn", "Zn", "Zn", "Cu", "Cu", "Cu", "Cu", "Cu", "Cu", "Zn", "Zn", "Zn", "Zn", "Zn", "Zn", "Cu", "Cu", "Cu", "Cu", "Cu", "Cu"], "positions_angstrom": [[0.0, 8.236, 5.596], [-4.118, 8.236, 5.596], [-4.118, 12.355, 5.596], [0.0, 4.118, 5.596], [-2.059, 6.178, 5.5], [-6.177, 6.178, 5.5], [2.059, 2.06, 5.5], [-2.059, 2.06, 5.5], [-2.059, 6.177, 7.538], [-2.059, 10.296, 7.538], [2.059, 2.059, 7.538], [2.059, 6.177, 7.538], [-4.118, 6.177, 7.538], [-4.118, 10.296, 7.538], [0.0, 2.059, 7.538], [0.0, 6.177, 7.538], [-2.059, 4.118, 7.538], [-2.059, 8.237, 7.538], [-6.178, 8.237, 7.538], [2.059, 4.118, 7.538], [-4.119, 4.118, 9.622], [-4.111, 8.253, 9.692], [0.058, -0.002, 9.588], [-0.014, 4.083, 9.475], [-2.21, 6.127, 9.637], [-2.028, 10.329, 9.686], [2.054, 1.904, 9.607], [2.12, 6.358, 9.591], [-1.989, 6.146, 11.685], [-6.15, 6.227, 11.769], [2.016, 2.179, 11.652], [-2.162, 1.925, 11.629], [-4.049, 6.327, 11.877], [-4.12, 10.394, 11.764], [-0.079, 2.336, 11.702], [-0.032, 5.998, 11.266], [-2.183, 4.024, 12.066], [-1.845, 8.246, 11.742], [-6.214, 8.346, 11.848], [2.121, 4.116, 11.146], [-7.008, 13.644, 14.182], [-4.31, 10.994, 13.742], [-9.666, 16.352, 13.752], [-4.536, 16.101, 13.078], [-2.21, 12.75, 13.9], [-7.897, 18.518, 13.931], [-7.098, 16.095, 14.261], [-4.62, 13.515, 14.388], [-2.045, 10.374, 14.437], [-9.581, 14.019, 14.313], [-6.658, 11.044, 14.29], [-3.863, 8.59, 14.515], [-8.344, 14.785, 16.299], [-5.89, 12.293, 16.321], [-2.893, 9.521, 16.517], [-6.404, 17.105, 16.42], [-3.536, 14.257, 16.44], [-0.915, 11.503, 16.334], [-5.946, 14.709, 16.264], [-3.428, 11.864, 16.009], [-8.782, 17.224, 15.987], [-8.389, 12.259, 15.567], [-5.266, 9.884, 16.124], [-10.774, 15.388, 16.129], [-7.043, 13.599, 18.393], [-4.298, 10.853, 18.393], [-9.789, 16.344, 18.393], [-4.984, 15.658, 18.393], [-2.238, 12.912, 18.393], [-7.73, 18.403, 18.393], [-7.386, 16.001, 18.393], [-4.641, 13.255, 18.393], [-1.895, 10.51, 18.393], [-9.446, 13.942, 18.393], [-6.7, 11.196, 18.393], [-3.954, 8.451, 18.393], [-8.416, 14.971, 20.448], [-5.67, 12.226, 20.448], [-2.925, 9.48, 20.448], [-6.357, 17.03, 20.448], [-3.611, 14.285, 20.448], [-0.866, 11.539, 20.448], [-6.014, 14.628, 20.448], [-3.268, 11.883, 20.448], [-8.759, 17.374, 20.448], [-8.073, 12.569, 20.448], [-5.327, 9.824, 20.448], [-10.818, 15.315, 20.448]]}, "notes_on_the_results": {"warnings": ["The ceramic's top, from which the height is taken, is at its highest O, and 0.41 Å above the bare face's. Of the atoms in its outer 1 Å, 4 of 8 O have risen by 0.11 to 0.41 Å, 1 of 4 Sn has risen by 0.14 Å and 2 of 8 O have sunk by 0.39 to 0.51 Å. The rest have kept their heights within 0.1 Å."]}, "run_times": ["search of a film's placings with PET-MAD (88 atoms): 118 s on 16 vCPUs (AMD EPYC).", "r²SCAN+rVV10 relaxation of a slab, 5 runs (40 to 88 atoms): 27 to 374 s each on 16 vCPUs (AMD EPYC, Intel Xeon).", "r²SCAN+rVV10 levels of a slab (88 atoms): 60 s on 16 vCPUs (AMD EPYC)."]}